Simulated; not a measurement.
{"formula": "Ba2Ru3O10", "space_group": "C2/m", "property": "electronic permittivity and Born charges", "method": {"name": "HSE06 perturbation theory, with the ions held, on the structure from r²SCAN, in its magnetic order", "program": "dft", "known_error": "In our tests of HSE06 on 15 magnetic insulators, beside four in which it gave no value or didn't finish, the electronic permittivity was typically 6% from the measured one, and no crystal's mean error was much over 10%, except in two compounds of Eu, whose values were 20 and 51% too high, but no tested crystal had a moment on a 4d or 5d metal."}, "notes": ["The indices and the reflectance, at normal incidence, hold well below the gap and above the vibrations, and the polarisability is by Clausius and Mossotti's relation. A single permittivity is a mean over directions, and the single index and the reflectance follow from the mean electronic permittivity. The principal indices are listed lowest first, and the birefringence is their spread.", "Tensors have x along a and y in the plane of a and b, and a Born tensor is that of the atom at its site's listed position, with a row for each direction of the field. An element's sites are numbered in the structure's order.", "The remaining notes are on the crystal's structure and ground state.", "r²SCAN can choose the wrong magnetic order, or give one to a crystal that really has none."], "caution": "Some of these results are doubtful; see the notes after them.", "structure": {"cell": {"a": 11.756, "b": 5.762, "c": 6.516, "beta": 104.77}, "sites": [["Ba", "4i", 0.3274, 0, 0.8476], ["Ru", "2a", 0, 0, 0], ["Ru", "4h", 0, 0.2362, 0.5], ["O", "4i", 0.1232, 0, 0.5428], ["O", "4i", 0.1584, 0, 0.088], ["O", "4i", 0.3939, 0, 0.4663], ["O", "8j", 0.0106, 0.2492, 0.8026]], "relaxed_in": "r²SCAN", "starting_structure": "a calculated one from the Open Quantum Materials Database"}, "values": {"electronic_permittivity": 6.85, "refractive_index": 2.62, "principal_refractive_indices": [2.004, 2.806, 2.944], "birefringence": 0.94, "reflectance_below_the_gap": 0.2, "electronic_polarisability_Å3_per_formula_unit": 33.7, "electronic_permittivity_tensor": [[4.33, 0, -1.06], [0, 8.67, 0], [-1.06, 0, 7.56]], "born_charges_e": [{"site": "Ba", "mean": 2.88, "tensor": [[3.5, 0, -0.01], [0, 2.65, 0], [0.18, 0, 2.5]]}, {"site": "Ru1", "mean": 7.38, "tensor": [[5.54, 0, -0.96], [0, 6.64, 0], [-2.31, 0, 9.97]]}, {"site": "Ru2", "mean": 6.82, "tensor": [[2.47, 0, -1.69], [0, 10.03, 0], [-1.23, 0, 7.95]]}, {"site": "O1", "mean": -2.22, "tensor": [[-1.67, 0, -0.41], [0, -3.68, 0], [-0.25, 0, -1.3]]}, {"site": "O2", "mean": -2.35, "tensor": [[-3.17, 0, 0], [0, -1.85, 0], [-0.08, 0, -2.03]]}, {"site": "O3", "mean": -2.97, "tensor": [[-1.51, 0, 0.25], [0, -5.93, 0], [0.18, 0, -1.47]]}, {"site": "O4", "mean": -2.93, "tensor": [[-1.19, -0.26, 1.17], [-0.32, -2.27, 1.54], [1.18, 1.4, -5.31]]}]}, "ground_state": {"method": "r²SCAN", "program": "dft", "energy_above_hull_meV_per_atom": 61, "magnetic_order": "antiferromagnetic"}, "notes_on_the_results": {"notes": ["Where the gap without exact exchange is narrow or closed, as it is here, HSE06's electronic permittivity can be far off.", "The structure's stability wasn't tested in HSE06. In PBEsol+U a vibration at Γ is imaginary, at 52i cm⁻¹.", "The remaining notes are on the crystal's structure and ground state.", "Another structure of this formula, one built by analogy with a form of Ba₂Os₃O₁₀, in space group C2/m too but with its atoms arranged differently, lies 36 meV per atom below the crystal.", "Against the structure on which the magnetic orders were first compared, the lowest one's relaxation strains the crystal by up to 3.4% and shifts atoms by up to 0.10 Å.", "Without a U, the gap in r²SCAN of a compound with moments on an open d shell can be several times too narrow.", "The ground state leaves out spin–orbit coupling, which is strong on Ru, and can change or remove the moments, and with them the order and any gap."]}, "run_times": {"this_property": ["HSE06 single point (30 atoms, 24 k-points, spin-polarised): 1.9 min on 16 vCPUs (Intel Xeon).", "HSE06 DFPT permittivity and Born charges with their ground state (30 atoms, 24 k-points, further k-points of its own for the field's response, spin-polarised): 64 min on 32 vCPUs (Intel Xeon).", "Together these used 34 vCPU-hours."]}}